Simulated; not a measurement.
{"formula": "TlPaNpO6", "space_group": "Imma", "property": "effective masses", "method": {"name": "r²SCAN without spin–orbit coupling or phonons, as the bare bands' conductivity masses, averaged over each edge's carriers at 300 K", "program": "The DFT code and BoltzTraP2 26.3.1"}, "notes": ["A carrier's mass is the harmonic mean over directions.", "The distance to the next band is the least at one k-point, among the states within 0.1 eV of the edge.", "The moments are held in their order, which a real crystal may have lost at 300 K. Another order, even of nearly the same energy, can halve or double a heavy mass.", "Values are capped at 50 mₑ. A heavier mass is only rough, and the interpolation's noise can make it far too light.", "In reality an actinide's 5f bands are much changed by spin–orbit coupling and by correlation, which are left out, so the figures for any edge that is made of them are only a rough guide.", "The remaining notes are on the crystal's structure and ground state.", "Few compounds of Pa have been made, so a missing competing phase is likelier than usual.", "A partly filled 5f shell has several states in r²SCAN, and a calculation can end in one that is up to 0.1 eV per atom above the lowest, with another gap and another ranking of the magnetic orders.", "The ground state's moments on neptunium are the spins alone, without the orbital moments that spin–orbit coupling brings. The real moments on neptunium, and their order, may be quite different, or they may vanish.", "r²SCAN puts the filled 5f levels of neptunium too high and the empty ones too low, so the real gap may be much wider than r²SCAN's, as it was by 1.5 to 2 eV in our tests of three dioxides.", "With spin–orbit coupling a gap in r²SCAN is usually too narrow, so it needn't be nearer the real one than the gap without.", "r²SCAN can choose the wrong magnetic order, or give one to a crystal that really has none."], "caution": "Some of these results are doubtful; see the notes after them.", "values": {"electron_mass_mₑ": 4.8, "electron_masses_by_direction_mₑ": {"along a": 1.7, "along c": 43, "along b": "over 50"}, "electron_density_of_states_mass_mₑ": 11, "effective_density_of_conduction_states_at_300_K_per_cm3": 9.2e+20, "distance_to_the_next_conduction_band_of_its_spin_eV": 0.0, "hole_mass_mₑ": "over 50", "hole_masses_by_direction_mₑ": {"along b": "over 50", "along a": "over 50", "along c": "over 50"}, "hole_density_of_states_mass_mₑ": 32, "effective_density_of_valence_states_at_300_K_per_cm3": 4.6e+21, "distance_to_the_next_valence_band_of_its_spin_eV": 0.0}, "structure": {"cell": {"a": 7.904, "b": 7.923, "c": 11.296}, "sites": [["Tl", "4e", 0, 0.25, 0.6932], ["Pa", "4a", 0, 0, 0], ["Np", "4c", 0.25, 0.25, 0.25], ["O", "4e", 0, 0.25, 0.3072], ["O", "4e", 0, 0.25, 0.9225], ["O", "16j", 0.192, 0.0651, 0.1298]], "relaxed_in": "r²SCAN", "starting_structure": "a calculated one from the Alexandria database"}, "ground_state": {"method": "r²SCAN", "program": "dft", "energy_above_hull_meV_per_atom": 81, "magnetic_order": "antiferromagnetic"}, "notes_on_the_results": {"notes": ["Electrons: 1.70 mₑ along a, 43.0 along c and 53 along b, with a harmonic mean of 4.77. Their density-of-states mass, with all bands and valleys, is 11.0 mₑ. At the edge's own wavevector, the next band of its spin lies 0.03 eV higher. Among the states within 0.1 eV of the edge, that vertical distance falls to zero.", "Holes: 940 mₑ along b, 9500 along a and 13000 along c, with a harmonic mean of 2400. Their density-of-states mass, with all bands and valleys, is 32.3 mₑ. Two bands of one spin meet at the edge, to within 5 meV.", "HSE06 puts a band edge in another valley, so the masses may differ from these.", "The gap of these bands, 1.98 eV, is well under HSE06's, 3.71, so their edges may be other states than the real ones, or have other shapes.", "The magnetic cell is twice as large as the crystal's primitive cell. That folds the bands, so the next band can be the same one, brought from another wavevector.", "The remaining notes are on the crystal's structure and ground state.", "The ground state's band edges weren't searched for again with spin–orbit coupling, so its gap with that may be too wide."], "on_the_method": {"known_error": "We have no test on magnets or on bands as narrow as its electrons' and holes', whose masses depend strongly on the functional, and whose real carriers often hop as small polarons."}}, "run_times": {"this_property": ["r²SCAN single point with band energies, 7 runs (36 atoms, 64 k-points, spin-polarised): from 1.8 min (bands at 24 k-points) to 12 min (bands at 160 k-points) on 16 vCPUs (Intel Xeon), summing to 45 min.", "BoltzTraP2, band interpolation and Boltzmann transport (36 atoms, 32 bands, 130 irreducible k-points): 7 s on 4 vCPUs (AMD EPYC).", "Together these used 12 vCPU-hours."]}}